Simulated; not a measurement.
{"formula": "La4Ru2Pt", "space_group": "Cc", "property": "Bader charges", "method": {"name": "r²SCAN, with Bader's analysis of the density", "program": "our DFT code", "known_error": "In our tests on over 100 crystals, our DFT code's and VASP's mean charges of an element differed by 0.01 e in the median, and by about 0.3 e at most, in perchlorates, where our DFT code's match a calculation with all the electrons."}, "notes": ["A Bader charge is not an oxidation state: in a salt it's usually smaller, and in an alloy it also counts how the atoms share the space.", "Our own script averages the atoms' charges, and gives any maximum of the density on a bond between two like atoms of a non-metal or metalloid to those atoms.", "Electrons between the atoms, as in an electride, count as an atom's unless the density has a maximum there.", "The values leave out spin–orbit coupling."], "values": {"mean_charges_e": {"La": 1.19, "Ru": -1.58, "Pt": -1.61}, "mean_basin_volumes_Å3": {"La": 23.5, "Ru": 29.5, "Pt": 31.5}}, "structure": {"cell": {"a": 8.782, "b": 12.949, "c": 7.836, "beta": 124.11}, "sites": [["La", "4a", 0, 0.0085, 0], ["La", "4a", 0.0493, 0.434, 0.8994], ["La", "4a", 0.1593, 0.2432, 0.2961], ["La", "4a", 0.294, 0.1867, 0.8831], ["Ru", "4a", 0.3257, 0.0817, 0.4977], ["Ru", "4a", 0.4638, 0.3395, 0.2672], ["Pt", "4a", 0.2336, 0.3762, 0.6424]], "relaxed_in": "r²SCAN", "starting_structure": "a calculated one from the Alexandria database"}, "ground_state": {"method": "r²SCAN", "program": "our DFT code", "energy_above_hull_meV_per_atom": 43, "magnetic_order": "none"}, "run_times": {"this_property": ["Our DFT code, r²SCAN single point with Bader charges (14 atoms, 256 k-points): 44 s on 16 vCPUs (AMD EPYC)."]}}